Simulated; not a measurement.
{"formula": "Ag4HfSe4", "space_group": "I-42m", "property": "orbital make-up of the electronic states", "method": {"name": "r²SCAN+rVV10, with Löwdin's projections of the states", "program": "our DFT code", "known_error": "In our tests on 61 crystals, our DFT code and VASP agreed within 0.05 eV on a centre and 1 point on a share nine times in ten, but another choice of orbitals often changes a share by 10 to 60% of itself, and typically moves a centre by 0.1 eV, or by 0.3 for an early metal's d and 0.7 for a metal's p."}, "notes": ["Our DFT code projects the states on free atoms' orbitals, made orthogonal by Löwdin's method, and our own script averages over energy, so counts and shares are approximate.", "A shell's centre is the mean energy of the middle 80% of its filled states, over all its element's atoms, and its marks are the means around their 10% and 90% points. Its count includes its share of the bonds, so a formally empty shell has one too.", "Energies are from the valence-band top, and states are counted down to −12 eV, or −17 for Hf 5d and Se 4p. A shell may have gaps between its marks, so its centre is a mean and needn't be a level. Weight in a distant band can pull a mark far out, and the centre too.", "The shares of the highest filled and the lowest empty state are means over any states that are degenerate with them. Those within 0.3 eV can differ, since a flatter band nearby can outweigh that state.", "These states are calculated without spin–orbit coupling, which would split Hf 5d and Se 4p.", "The remaining notes are on the crystal's structure and ground state.", "r²SCAN+rVV10 puts Cu's and Ag's filled d levels too high, so such a compound's gap is typically 0.6 to 1.1 eV too narrow, and can close."], "caution": "Some of these results are doubtful; see the notes after them.", "structure": {"cell": {"a": 6.243, "c": 11.747}, "sites": [["Ag", "4c", 0, 0.5, 0], ["Ag", "4e", 0, 0, 0.2668], ["Hf", "2a", 0, 0, 0], ["Se", "8i", 0.2349, 0.2349, 0.125]], "relaxed_in": "r²SCAN+rVV10", "starting_structure": "a calculated one from the Alexandria database"}, "values": {"filled_shells": {"Ag 4d": {"electrons_per_atom": 9.8, "centre_eV": -3.52, "lower_mark_eV": -4.6, "upper_mark_eV": -1.7}, "Hf 5d": {"electrons_per_atom": 3.0, "centre_eV": null, "lower_mark_eV": null, "upper_mark_eV": -0.9}, "Se 4p": {"electrons_per_atom": 4.7, "centre_eV": -2.83, "lower_mark_eV": -4.8, "upper_mark_eV": -0.5}}, "shares_within_0.3_eV_of_the_valence_band_top_percent": {"Se 4p": 69, "Ag 4d": 26, "Hf 5d": 2, "the rest": 3}, "shares_within_0.3_eV_of_the_conduction_band_bottom_percent": {"Hf 5d": 6, "Se 4p": 3, "Ag 4d": 1, "the rest": 91}, "shares_of_the_highest_filled_state_percent": {"Se 4p": 72, "Ag 4d": 26, "the rest": 2}, "shares_of_the_lowest_empty_state_percent": {"Se 4p": 1, "the rest": 99}}, "ground_state": {"method": "r²SCAN+rVV10", "program": "our DFT code", "energy_above_hull_meV_per_atom": 95, "magnetic_order": "none"}, "notes_on_the_results": {"notes": ["Part of Hf 5d lies far down, among the s bands, which pull its lower mark down to −8.8 eV, and can pull its centre too, which comes out at −2.85 eV, so neither is given as a value.", "The rest of the states lies in shells that aren't named, such as most elements' outer s, or in no orbital, as between the atoms. At the conduction-band bottom it is so large that the named shells are a poor description. Most metals' empty p shells aren't projected on, so their neighbours' counts and shares take in part of that weight."]}, "run_times": {"this_property": ["Our DFT code, r²SCAN+rVV10 single point with density of states (9 atoms, 5×5×5 k-mesh, 10×10×10 k-mesh for the density of states): 29 s on 16 vCPUs (AMD EPYC)."]}}